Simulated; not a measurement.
{"formula": "ScCrTe4", "space_group": "Imma", "property": "band gap", "method": {"name": "HSE06, without phonons or spin–orbit coupling", "program": "dft", "known_error": "In our tests HSE06 left no gap in two magnets that are measured to have one of about 1 eV or more."}, "notes": ["The calculation keeps the crystal's symmetry, so it could miss a gap that needs orbitals or charges to order, or atoms to pair.", "The remaining notes are on the crystal's structure and ground state.", "r²SCAN+rVV10 can give a metal moments that are too large, or that the real one lacks, and can choose the wrong order."], "caution": "The crystal's structure or ground state is in some doubt; see the notes after the results.", "structure": {"cell": {"a": 8.176, "b": 8.669, "c": 9.616}, "sites": [["Sc", "4a", 0, 0, 0], ["Cr", "4c", 0.25, 0.25, 0.25], ["Te", "8h", 0, 0.0458, 0.2935], ["Te", "8i", 0.2274, 0.25, 0.9655]], "relaxed_in": "r²SCAN+rVV10", "starting_structure": "a calculated one from the Alexandria database"}, "values": {"band_gap_eV": 0.0}, "ground_state": {"method": "r²SCAN+rVV10", "program": "dft", "energy_above_hull_meV_per_atom": 124, "band_gap_eV": 0.0, "band_gap_with_spin_orbit_eV": 0.0, "magnetic_order": "antiferromagnetic", "kind_of_order_is_decided_in_this_method": false}, "notes_on_the_results": {"notes": ["The remaining notes are on the crystal's structure and ground state.", "The magnetic order is undecided, since the lowest states are too close to rank with confidence."]}, "run_times": {"this_property": ["HSE06 single point with band energies, 2 runs (24 atoms, 24 k-points, bands at 13 k-points, spin-polarised): 1.8 to 3.5 min each on 32 vCPUs.", "PBEsol+U single point, 6 runs (24 atoms, 4 k-points, spin-polarised): 21 to 29 s each on 4 vCPUs (Intel Xeon), summing to 2.5 min.", "PBEsol+U search for the lowest filling of the orbitals (24 atoms, 4 k-points, spin-polarised, light settings): 24 s on 4 vCPUs (Intel Xeon).", "Together these used 3.0 vCPU-hours."]}}